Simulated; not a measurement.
{"formula": "Ti4MoN4", "space_group": "I4/m", "property": "Bader charges", "method": {"name": "r²SCAN, with Bader's analysis of the density", "program": "our DFT code", "known_error": "In our tests on over 100 crystals, our DFT code's and VASP's mean charges of an element differed by 0.01 e in the median, and by about 0.3 e at most, in perchlorates, where our DFT code's match a calculation with all the electrons."}, "notes": ["A Bader charge is not an oxidation state: in a salt it's usually smaller, and in an alloy it also counts how the atoms share the space.", "Our own script averages the atoms' charges, and gives any maximum of the density on a bond between two like atoms of a non-metal or metalloid to those atoms.", "Electrons between the atoms, as in an electride, count as an atom's unless the density has a maximum there."], "structure": {"cell": {"a": 6.643, "c": 4.238}, "sites": [["Ti", "8h", 0.1948, 0.3969, 0], ["Mo", "2a", 0, 0, 0], ["N", "8h", 0.1027, 0.695, 0]], "relaxed_in": "r²SCAN", "starting_structure": "a calculated one from the Alexandria database"}, "values": {"mean_charges_e": {"Ti": 1.69, "Mo": 0.45, "N": -1.8}, "mean_basin_volumes_Å3": {"Ti": 8.5, "Mo": 17.0, "N": 10.7}}, "ground_state": {"method": "r²SCAN", "program": "our DFT code", "energy_above_hull_meV_per_atom": 98, "magnetic_order": "none"}, "run_times": {"this_property": ["Our DFT code, r²SCAN single point with Bader charges (9 atoms, 1,215 k-points): 26 s on 4 vCPUs (AMD EPYC)."]}}